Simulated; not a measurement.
{"formula": "Mg2Rh2B", "space_group": "Cmmm", "property": "orbital make-up of the electronic states", "method": {"name": "r²SCAN, with Löwdin's projections of the states", "program": "our DFT code", "known_error": "In our tests on 61 crystals, our DFT code and VASP agreed within 0.05 eV on a centre and 1 point on a share nine times in ten, but another choice of orbitals often changes a share by 10 to 60% of itself, and typically moves a centre by 0.1 eV, or by 0.3 for an early metal's d and 0.7 for a metal's p."}, "notes": ["Our DFT code projects the states on free atoms' orbitals, made orthogonal by Löwdin's method, and our own script averages over energy, so counts and shares are approximate.", "A shell's centre is the mean energy of the middle 80% of its filled states, over all its element's atoms, and its marks are the means around their 10% and 90% points. Its count includes its share of the bonds, so a formally empty shell has one too.", "Energies are from the Fermi level, and states are counted down to −12 eV, or −17 for B 2p. A shell may have gaps between its marks, so its centre is a mean and needn't be a level. Weight in a distant band can pull a mark far out, and the centre too.", "Densities of states are of both spins, and are converged to about 5%, except beside narrow peaks and in dips. Those at the Fermi level are averaged over about 0.1 eV, so beside a steep edge they take in its tail.", "The rest of the states lies in shells that aren't named, such as most elements' outer s, or in no orbital, as between the atoms. Most metals' empty p shells aren't projected on, so their neighbours' counts and shares take in part of that weight."], "values": {"filled_shells": {"Rh 4d": {"electrons_per_atom": 8.5, "centre_eV": -3.0, "lower_mark_eV": -5.3, "upper_mark_eV": -1.4}, "B 2p": {"electrons_per_atom": 2.6, "centre_eV": -4.56, "lower_mark_eV": -6.0, "upper_mark_eV": -1.3}}, "states_at_the_fermi_level_per_eV_per_atom": 0.19, "mean_states_per_eV_per_atom_in_ranges_from_the_fermi_level": {"−1.5 to 0 eV": 0.35, "−0.3 to 0 eV": 0.21, "0 to 0.3 eV": 0.2, "0 to 1.5 eV": 0.28}, "shares_at_the_fermi_level_percent": {"Rh 4d": 48, "B 2p": 14, "the rest": 37}, "states_at_the_fermi_level_per_eV_per_atom_of_its_element": {"Rh 4d": 0.23, "B 2p": 0.14}}, "structure": {"cell": {"a": 5.803, "b": 8.219, "c": 2.986}, "sites": [["Mg", "4i", 0, 0.2905, 0], ["Rh", "4h", 0.2385, 0, 0.5], ["B", "2a", 0, 0, 0]], "relaxed_in": "r²SCAN", "starting_structure": "a calculated one from the Open Quantum Materials Database"}, "ground_state": {"method": "r²SCAN", "program": "our DFT code", "energy_above_hull_meV_per_atom": 0, "magnetic_order": "none"}, "notes_on_the_results": {"notes": ["Within 1.5 eV of the Fermi level the density of states, per eV and atom and averaged over about 0.1 eV, is highest (1.19) at the lower end of that range. Within 1.5 eV of the Fermi level it is lowest (0.18) at +0.05 eV.", "The remaining notes are on the crystal's structure and ground state.", "The crystal's relaxation began in space group Pbam with 10 atoms in the primitive cell, and ended within 0.03 Å of the higher symmetry of space group Cmmm."]}, "run_times": {"this_property": ["Our DFT code, r²SCAN single point with density of states (5 atoms, 768 k-points, 4,312-point k-mesh for the density of states): 11 s on 16 vCPUs (AMD EPYC)."]}}